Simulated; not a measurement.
{"formula": "BaO", "space_group": "Fm-3m", "property": "point defect", "of": {"defect": "Co on Ba's site"}, "method": {"name": "r²SCAN supercell at one k-point, searched from several starting structures in PBEsol, relaxed in VASP, given its energies by single points in our DFT code, corrected for its size, and set against HSE06's band edges", "program": "VASP 6.6.1 for the supercells' structures, with our DFT code for their energies, our DFT code for the band edges and the permittivity, and pydefect 0.10.1 for the correction", "known_error": "Twenty-nine levels of Ti to Cu, nearly all in tetrahedral semiconductors, were 0.2 eV from measured ones on average, but both in gaps of over 3.5 eV were 0.8 too high; formation energies were 0.5 eV off for Schottky and Frenkel pairs, nearly all in halides, and a like calculation of neutral oxygen vacancies was 0.8 eV off. All those tests but the oxygen vacancies' had VASP's energies for the supercells, and not our DFT code's. The cells weren't relaxed again in our DFT code, which would usually change the energies only slightly. A capture's relaxation and emission peak are more sensitive to that."}, "notes": ["Where Co has a partly filled d or f shell, its levels are less sure, since r²SCAN misplaces such a shell.", "Places off the site weren't searched at a charge of +1, and so small an ion may lie lower at one. Only the nearest neighbours are listed, so longer bonds may be left out. HSE06 often makes so wide a gap too narrow, by a few tenths of an eV or, in the widest, by over 2 eV, so levels may lie further from one edge or both than is given, and one just inside the true gap may be missed. The edges' error also passes into the formation energies of charged states, and of those with a shallow or localised carrier.", "The remaining notes are on the crystal's structure and ground state.", "The gap in r²SCAN is typically 20 to 30% too narrow, by our tests."], "caution": "Some of these results are doubtful; see the notes after them.", "structure": {"cell": {"a": 5.544}, "sites": [["Ba", "4a", 0, 0, 0], ["O", "4b", 0.5, 0.5, 0.5]], "relaxed_in": "r²SCAN", "starting_structure": "a measured one from the Crystallography Open Database"}, "values": {"host_band_gap_eV": 3.32, "stable_charges": [2, 1, -1], "further_charges_may_be_stable": true, "transition_levels": [{"charges": "+2/+1", "above_valence_band_eV": 1.21, "below_conduction_band_eV": 2.11}, {"charges": "+1/-1", "above_valence_band_eV": 2.06, "below_conduction_band_eV": 1.26}], "formation_energy_with_fermi_level_at_valence_band_top_eV": {"+3": -0.87, "+2": -1.17, "+1": 0.04, "0": 2.19, "-1": 4.17, "-2": 7.92}, "formation_energy_with_fermi_level_in_mid_gap_eV": 1.7, "growth_for_these_energies": {"favours_the_defect": "most", "chemical_potentials_from_elements_at_0_K_eV": {"Co": -0.57, "Ba": -3.25}, "in_equilibrium_with": ["solid Ba₃CoO₄ (structure by analogy)"]}, "unpaired_electrons": {"+2": 5, "+1": 4, "-1": 2}, "capture_of_a_carrier": {"charge_before": -1, "captures": "hole", "zero_phonon_line_eV": 1.98, "relaxation_energy_eV": null, "mean_phonon_energy_meV": null, "huang_rhys_factor": null, "classical_barrier_to_nonradiative_capture_eV": null, "emission_peak_if_radiative_eV": null, "emission_width_at_300_K_eV": null}}, "ground_state": {"method": "r²SCAN", "program": "our DFT code", "energy_above_hull_meV_per_atom": 0, "magnetic_order": "none"}, "notes_on_the_results": {"notes": ["Charges from +3 to −3 were calculated, in a supercell of 54 atoms whose images lie 11.8 Å apart. There, at one mean-value k-point, away from Γ, VASP relaxed 35 defect structures with PBEsol, and then, with r²SCAN, the best at each charge that the defect held. A relaxation stops, often at its first step in the second functional, once it is predicted to gain under 4 meV more in the first or 8 meV in the second, and that gain is counted. One that runs out of steps may have up to 50 meV left. The size correction (after Kumagai and Oba) uses a static permittivity of 59.", "Aligned by the mean electrostatic potential, HSE06's valence-band top lies 0.71 eV below r²SCAN's, and its conduction-band bottom 0.29 eV above r²SCAN's, whose gap is 2.32 eV with the supercell's settings. Unless it is said below, a deep level stays put while those edges move, so its depth changes by that edge's shift.", "The formation energies and levels are from single points in our DFT code with r²SCAN, at the same k-point, on the structures that VASP relaxed: the perfect cell's and the defect's at charges of +3, +2, +1, 0, −1, −2 and −3. The elements' energies are our DFT code's too, as the chemical potentials are. The structures, the spins, the orbitals that decide which states count and the relaxation that follows a capture are VASP's. So are r²SCAN's own gap and band edges above, and the energy by which the perfect crystal traps a carrier, which therefore compares only roughly with the energies here.", "The level (+1/−1) takes more than one electron at once, but there the charge 0 lies 0.09 eV higher, so near that a negative U isn't shown.", "At a charge of +1, with four unpaired electrons and 76% of the atoms' spin on one Co, it has 4 O at 1.88 to 2.01 Å, where Ba had 6 O at 2.77 Å (of which 2 O are now 3.74 Å away), and lies 0.8 Å off the site, and 2 O atoms have moved 1.0 Å towards the defect's site. At a charge of +2, with five unpaired electrons and 66% of the atoms' spin on one Co, it has 4 O at 1.83 to 1.86 Å, where Ba had 6 O at 2.77 Å (of which 2 O are now 3.74 Å away), and lies 0.8 Å off the site, and 2 O atoms have moved 1.1 Å towards the defect's site. At a charge of −1, with two unpaired electrons and 88% of the atoms' spin on one Co, it has 2 O at 1.80 Å, where Ba had 6 O at 2.77 Å (of which 4 O are now 3.41 to 4.18 Å away), and lies 1.4 Å off the site.", "At a charge of −1 the defect can capture a hole from the valence-band top, which frees 1.98 eV. The energy that the atoms then give to phonons is too sensitive to the small forces that were left on the initial structure, so it isn't given, and nor is what follows from it. Any error in HSE06's gap passes into these energies. This capture is at the level (0/−1), 1.98 eV above the valence-band top and 1.35 eV below the conduction-band bottom. That isn't among the levels above, since the state at a charge of 0 misses being stable by 0.09 eV where it comes nearest. In that state, with three unpaired electrons and 90% of the atoms' spin on one Co, it has 4 O at 2.07 to 2.12 Å, where Ba had 6 O at 2.77 Å (of which 2 O are now 3.66 Å away), and lies 0.7 Å off the site, and 2 O atoms have moved 0.8 Å towards the defect's site. Transitions within Co's own d or f shells weren't calculated. The hole is taken from its band's edge, though by this method it first traps itself in this crystal, by 0.15 eV, which would lower the zero-phonon line by as much.", "With the Fermi level at the valence-band top, the formation energy is 12.27 eV at a charge of −3. By these runs that charge is never stable, and in a larger cell the defect may not keep it.", "O₂ is taken as no richer than at 1000 K and 1 bar, and all else is at 0 K. With the Fermi level less than 0.58 eV above the valence-band top its energy is below zero, so it would form until it had pushed the Fermi level back."]}, "run_times": {"this_property": ["Our DFT code, r²SCAN single point, 9 runs: from 3 s (2 atoms, 6×6×6 k-mesh) to 2.9 min (54 atoms, 1 k-point, spin-polarised, charged cell) on 4 vCPUs (Intel Xeon), summing to 9.0 min.", "Our DFT code, HSE06 single point (2 atoms, 6×6×6 k-mesh): 3 s on 16 vCPUs (AMD EPYC).", "Our DFT code, r²SCAN single point with band energies (2 atoms, 432 k-points, bands at 4 k-points): 3 s on 4 vCPUs (Intel Xeon).", "Our DFT code, r²SCAN DFPT Γ-point phonons, permittivity and Born charges with their ground state (2 atoms, 7×7×7 k-mesh, further k-points of its own for the field's response): 7 s on 4 vCPUs (Intel Xeon).", "pydefect, finite-size charge corrections, 40 runs: 1 to 4 s each on 4 vCPUs (AMD EPYC), summing to 82 s.", "Its runs, timed or not, include those on the perfect crystal, and any on an element, but not those behind its hull of competing phases."]}}